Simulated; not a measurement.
{"formula": "Ra2Zn2Sb2O", "space_group": "P6_3/mmc", "property": "relaxed structure and formation energy", "method": {"name": "r²SCAN+rVV10", "program": "dft", "known_error": "On compounds with a large volume per atom in our tests, it missed measured formation enthalpies by 0.06 eV per atom and volumes by 1.7% on average."}, "notes": ["A learned potential took the relaxation's first steps, and DFT finished it. No distortion of lower symmetry was looked for, except any that an order of spins or orbitals brings, so the crystal may be unstable against one.", "The values with spin–orbit coupling rest on a further run, with no atom moved. All the others leave it out.", "The hull is built from a list of measured and predicted phases of these elements, in the same method. Most of those were relaxed by a learned potential and then loosely by DFT, which in a few left the potential's cell as it was.", "A label such as Ra1 counts that element's sites, in the structure's order.", "The formation energy is relative to bcc Ra, hcp Zn, rhombohedral Sb and O₂ molecules.", "Our list of phases has no other structure of this formula, so none was compared.", "Nearly all the compounds of Ra from which the hull is built are copies of like elements' compounds, so a missing competing phase is likelier than usual.", "Radium has no stable isotope, so this crystal is radioactive.", "The gap of an oxide of Zn, Cd, In or tetravalent Sn in r²SCAN+rVV10 is often half the real one.", "With spin–orbit coupling a gap in r²SCAN+rVV10 is usually too narrow, so it needn't be nearer the real one than the gap without."], "values": {"formation_energy_eV_per_atom": -1.251, "energy_above_hull_meV_per_atom": 0, "cohesive_energy_eV_per_atom": 3.42, "band_gap_eV": 0.81, "gap_is_direct": true, "least_direct_gap_eV": 0.81, "density_g_per_cm3": 7.24, "volume_Å3_per_atom": 27.58, "magnetic_order": "none", "formation_energy_with_spin_orbit_eV_per_atom": -1.253, "band_gap_with_spin_orbit_eV": 0.61, "least_direct_gap_with_spin_orbit_eV": 0.61, "dimensions_of_bonding": 3, "is_polar": false, "nearest_neighbours_Å": {"Zn–O": 2.04, "Ra–O": 2.69, "Zn–Sb": 2.79, "Ra–Sb": 3.58}, "neighbours": {"Ra1": "6 Sb at 3.58 Å and 6 Zn at 4.10 Å", "Ra2": "3 O at 2.69 Å [RaO₃ trigonal plane]", "Zn": "1 O at 2.04 Å, 3 Sb at 2.79 Å, 6 Ra (3 at 3.37 and 3 at 4.10 Å) and 1 Zn at 4.07 Å", "Sb": "3 Zn at 2.79 Å and 3 Ra at 3.58 Å [3 more Ra at 3.86 Å]", "O": "2 Zn at 2.04 Å (180° apart) and 3 Ra at 2.69 Å [OZn₂Ra₃ trigonal bipyramid]"}, "lowest_mixture_of_other_formulas": [{"formula": "RaZn2Sb2", "space_group": "Pnma", "share_of_atoms": 0.476, "formation_energy_eV_per_atom": -0.626, "structure_is_by_analogy": true}, {"formula": "Ra2ZnO3", "space_group": "C2/c", "share_of_atoms": 0.286, "formation_energy_eV_per_atom": -2.379, "structure_is_by_analogy": true}, {"formula": "Ra2ZnSb2", "space_group": "Ibam", "share_of_atoms": 0.238, "formation_energy_eV_per_atom": -0.967, "structure_is_by_analogy": true}], "energy_above_that_mixture_meV_per_atom": -42}, "structure": {"cell": {"a": 4.661, "c": 20.528}, "sites": [["Ra", "2a", 0, 0, 0], ["Ra", "2b", 0, 0, 0.25], ["Zn", "4f", "1/3", "2/3", 0.1508], ["Sb", "4f", "1/3", "2/3", 0.6154], ["O", "2c", "1/3", "2/3", 0.25]], "relaxed_in": "r²SCAN+rVV10", "before_relaxation": {"source": "a guess, made by putting other elements into another crystal's structure, with its cell estimated from like compounds, by learned potentials and a fit to DFT's volumes", "space_group": "P6_3/mmc", "cell": {"a": 4.703, "c": 20.846}, "sites": [["Ra", "2a", 0, 0, 0], ["Ra", "2b", 0, 0, 0.25], ["Zn", "4f", "1/3", "2/3", 0.1521], ["Sb", "4f", "1/3", "2/3", 0.6171], ["O", "2c", "1/3", "2/3", 0.25]]}}, "notes_on_the_results": {"notes": ["Through its 3 O, Ra2 shares corners with 6 Ra (Ra–O–Ra 120°). That count leaves out Zn and Sb.", "The relaxed crystal is itself among the listed phases, one built by analogy with a form of Ba₂Zn₂Sb₂O.", "No moments survive from a start with parallel spins.", "The band gap is direct, at Γ."]}, "run_times": {"relaxation_and_ground_state": ["The learned potential PET-MAD, first guess at the structure, which DFT may not use (14 atoms): 13 s on 4 vCPUs (AMD EPYC).", "r²SCAN+rVV10 single point, 3 runs (14 atoms): from 52 s (54 k-points) to 93 s (50 k-points, spin-polarised) on 4 vCPUs (Intel Xeon), summing to 3.5 min.", "r²SCAN+rVV10 relaxation (14 atoms, 72 k-points, 6 steps): 1.8 min on 16 vCPUs (Intel Xeon).", "r²SCAN+rVV10 single point with band energies (14 atoms, 98 k-points, bands at 52 k-points): 13 s on 16 vCPUs (AMD EPYC).", "r²SCAN+rVV10 single point with band energies (14 atoms, 98 k-points, bands at 3 k-points): 62 s on 4 vCPUs (Intel Xeon).", "r²SCAN+rVV10+SOC single point with band energies, 2 runs (14 atoms, 54 k-points): 2.6 min (bands at 9 k-points) and 7.0 min (with a search for the band edges over many further k-points) on 16 vCPUs (Intel Xeon).", "Together these used 3.4 vCPU-hours."]}}